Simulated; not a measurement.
{"formula": "Y3Fe5O12", "space_group": "Ia-3d", "property": "the paramagnet's gap, local moments and mass enhancement, from its d electrons' repulsion", "method": {"name": "DFT+DMFT, starting from the crystal as relaxed in r²SCAN+U (U = 2.5 eV on Fe)", "program": "w2dynamics 1.1.5; Quantum ESPRESSO 7.5; TRIQS 4.0.2", "settings": {"double_counting": "following", "bands": "pbesol", "kelvin": 600, "anion_u": true}, "run_in": "PBEsol+DMFT at 600 K", "by_quantity": ["band gap: PBEsol+DMFT at 600 K, paramagnetic"], "in_general": "Dynamical mean-field theory solves open d shells' density–density repulsion by quantum Monte Carlo, without magnetic order, spin–orbit coupling or correlations between atoms. It starts from DFT, with a fixed U lowering anions' p levels. U is from linear response (±0.5 eV), and J 70% of the atom's. Gaps are mostly within 1 eV of measurement (Fe₂O₃'s is nearly doubled), γ within about threefold. Some Mott insulators stay metallic. This calculation starts from PBEsol's bands. In our tests its gaps on r²SCAN's and PBEsol's bands differed by up to about 0.8 eV, either way. On r²SCAN's its γ was lower in 9 of 10 metals, typically by 15%, and so further below measurement in 8. On r²SCAN's bands over a third of the high-spin oxides of Mn, Fe and Co didn't settle, and so got no values. On PBEsol's, the fluoride MnF₂'s gap is 2 to 4 eV too narrow. Quantum ESPRESSO gives the bands and U. TRIQS gives the orbitals and lattice sums, and w2dynamics the Monte Carlo, which TRIQS repeats. Our own scripts run the loop, fit the self-energy, and derive gaps, masses and γ.", "caveats": ["A broad band may give none, though it holds many states. The gap is found from a self-energy that is continued from imaginary frequencies, so gaps that differ by under about 0.4 eV may differ only by noise.", "Hund's coupling, the double counting and the use of a U on anions were chosen here to suit measured gaps, masses and heat capacities, perhaps including this crystal's."]}, "caution": "Some of these results are doubtful; see the notes after them.", "structure": {"cell": {"a": 12.394}, "sites": [["Y", "24c", 0.125, 0, 0.25], ["Fe", "16a", 0, 0, 0], ["Fe", "24d", 0.375, 0, 0.25], ["O", "96h", 0.0268, 0.0568, 0.6507]], "relaxed_in": "r²SCAN+U (U = 2.5 eV on Fe)", "starting_structure": "a measured one from the Crystallography Open Database"}, "values": {"paramagnet's_state_by_DMFT_(insulator_semimetal_bad_metal_damped_metal_or_Fermi_liquid)": "insulator", "paramagnet's_gap_by_DMFT_in_eV": 3.4, "magnetic_ions'_share_of_the_states_at_the_poorer_edge_of_the_gap_by_DMFT_taken_as_0_if_there_is_no_gap_or_a_wide_band_sets_it_in_%": 48, "mass_enhancement_by_DMFT": null, "electronic_heat_capacity_coefficient_γ_by_DMFT_per_formula_unit_in_mJ/(mol_K²)": null, "paramagnet's_largest_lasting_local_moment_along_one_axis_by_DMFT_in_μB": 4.7, "largest_instantaneous_local_moment_along_one_axis_by_DMFT_in_μB": 4.74}, "notes_on_the_results": {"notes": ["DFT+DMFT of the paramagnet at 600 K, by w2dynamics and TRIQS on Quantum ESPRESSO's PBEsol bands without spin. The p levels are lowered by a fixed U, from linear response in other compounds: 8 eV on O. The d shells have U from linear response and J at 70% of the free atom's: 7.3 and 0.82 eV for Fe1; 7.4 and 0.82 eV for Fe2.", "The paramagnet is an insulator, with a gap of 3.4 eV, where the bands have none. In their nearest 0.5 eV, the main bodies of states are 34% Fe1 d and 13% Fe2 d on the filled side and 4% Fe1 d and 83% Fe2 d on the empty one. They begin 0.3 eV further apart than the gap's edges, so the few states that set it may be of another kind.", "Fe1's d shell holds 5.26 electrons with its share of the bonds (6.19 in the bands), and that number fluctuates by ±0.49. Electrons in each orbital, lowest level first: t₂g 1.03; t₂g 1.02 × 2; eg 1.09 × 2.", "Fe1's moment is 4.74 μB at any instant, as a root mean square along one axis, and 4.72 μB of that lasts rather than being screened. Its d states peak at about −4.3, −1.9, +2.7 and +3.3 eV from the middle of the gap.", "Fe2's d shell holds 5.32 electrons with its share of the bonds (6.15 in the bands), and that number fluctuates by ±0.54. Electrons in each orbital, lowest level first (x lies along a, and z at right angles to a and b): e 1.04; e 1.04; t₂ 1.06; t₂ (dxz and dxy) 1.09 × 2.", "Fe2's moment is 4.67 μB at any instant, as a root mean square along one axis, and 4.63 μB of that lasts rather than being screened. Its d states peak at about −2.7 and +2.4 eV from the middle of the gap. Peaks that lie over 1 eV away are rough, and may merge. A broad band may give none, though it holds many states. The gap is found from a self-energy that is continued from imaginary frequencies, so gaps that differ by under about 0.4 eV may differ only by noise."], "on_the_method": {"caveats": ["In their nearest 0.5 eV, the main bodies of states are 34% Fe1 d and 13% Fe2 d on the filled side and 4% Fe1 d and 83% Fe2 d on the empty one. They begin 0.3 eV further apart than the gap's edges, so the few states that set it may be of another kind."]}}, "run_times": {"this_calculation": ["Quantum ESPRESSO, DFPT@PBEsol linear-response Hubbard U with its ground state (80 atoms, 2 perturbed atoms, coarse k- and q-meshes): 4.9 h on 16 vCPUs (AMD EPYC)."]}}